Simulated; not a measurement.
{"formula": "CaSnO3", "space_group": "C2/c", "property": "relaxed structure and formation energy", "method": {"name": "r²SCAN", "program": "dft", "known_error": "On oxides and halides in our tests, it missed measured formation enthalpies by 0.07 eV per atom and volumes by 1% on average. Its competing phases and elements may have used any of our builds. Put on one zero, their energies agreed within 0.13 meV per atom in nine of ten, but about one magnetic run in fifty ended in another state."}, "notes": ["A learned potential took the relaxation's first steps, and DFT finished it. No distortion of lower symmetry was looked for, except any that an order of spins or orbitals brings, so the crystal may be unstable against one.", "The values with spin–orbit coupling rest on a further run, with no atom moved. All the others leave it out.", "The hull is built from a list of measured and predicted phases of these elements, in the same method. Most of those were relaxed by a learned potential and then loosely by DFT, which in a few left the potential's cell as it was.", "A label such as Sn1 counts that element's sites, in the structure's order.", "The formation energy is relative to fcc Ca, grey Sn and O₂ molecules.", "The gap in r²SCAN is typically 20 to 30% too narrow, by our tests."], "values": {"formation_energy_eV_per_atom": -2.47, "energy_above_hull_meV_per_atom": 30, "cohesive_energy_eV_per_atom": 5.24, "band_gap_eV": 3.05, "gap_is_direct": false, "least_direct_gap_eV": 3.18, "density_g_per_cm3": 5.49, "volume_Å3_per_atom": 12.52, "magnetic_order": "none", "formation_energy_with_spin_orbit_eV_per_atom": -2.465, "band_gap_with_spin_orbit_eV": 3.06, "least_direct_gap_with_spin_orbit_eV": 3.18, "dimensions_of_bonding": 3, "is_polar": false, "nearest_neighbours_Å": {"Sn–O": 2.04, "Ca–O": 2.32}, "neighbours": {"Ca": "8 O (6 at 2.32 to 2.73 and 2 at 3.06 to 3.10 Å) [3 more O at 3.22 to 3.29 Å]", "Sn1": "6 O (2 at 2.04, 2 at 2.06 and 2 at 2.07 Å) [SnO₆ octahedron]", "Sn2": "6 O (2 at 2.04, 2 at 2.06 and 2 at 2.07 Å) [SnO₆ octahedron, angles 87 to 96°]", "O1": "2 Sn at 2.07 Å (146° apart) and 3 Ca (1 at 2.32, 1 at 2.73 and 1 at 3.10 Å)", "O2": "2 Sn at 2.04 Å (150° apart) and 2 Ca at 2.40 Å", "O3": "2 Sn at 2.06 Å (154° apart) and 3 Ca (1 at 2.44, 1 at 2.45 and 1 at 3.06 Å)"}, "shortest_distances_of_other_pairs_Å": {"Ca–Sn": 3.33, "Ca–Ca": 3.81, "Sn–Sn": 3.94}, "lowest_mixture_of_other_formulas": [{"formula": "Ca2Sn3O8", "space_group": "C2/m", "share_of_atoms": 0.65, "formation_energy_eV_per_atom": -2.338, "structure_is_from": "the Materials Project"}, {"formula": "Ca2SnO4", "space_group": "Pbam", "share_of_atoms": 0.35, "formation_energy_eV_per_atom": -2.732, "structure_is_from": "the Materials Project"}], "energy_above_that_mixture_meV_per_atom": 6}, "measured": ["Measured on CaSnO3 (orthorhombic perovskite, Pnma): band gap 4.4 eV.", "Measured on CaSnO3 (perovskite type, Pnma): density 5.572 g/cm³ (X-ray cell volume).", "Measured on CaSnO3 (perovskite, Pnma): optical gap 4.44 eV.", "Measured on CaSnO3 (Pm-3m): volume 10.97 Å³/atom (diffraction)."], "structure": {"cell": {"a": 9.719, "b": 5.644, "c": 9.68, "beta": 109.43}, "sites": [["Ca", "8f", 0.1362, 0.2247, 0.6353], ["Sn", "4c", 0.25, 0.25, 0], ["Sn", "4e", 0, 0.2599, 0.25], ["O", "8f", 0.0708, 0.2406, 0.0707], ["O", "8f", 0.1523, 0.4841, 0.8368], ["O", "8f", 0.1596, 0.0164, 0.3521]], "relaxed_in": "r²SCAN", "before_relaxation": {"source": "a calculated one from the Alexandria database", "space_group": "C2/c", "cell": {"a": 9.868, "b": 5.721, "c": 9.801, "beta": 109.81}, "sites": [["Ca", "8f", 0.1374, 0.2179, 0.6359], ["Sn", "4c", 0.25, 0.25, 0], ["Sn", "4e", 0, 0.2626, 0.25], ["O", "8f", 0.0692, 0.2384, 0.069], ["O", "8f", 0.1526, 0.4796, 0.8334], ["O", "8f", 0.1619, 0.0212, 0.3532]]}}, "notes_on_the_results": {"notes": ["Through its 8 O, Ca shares a face with 1 Sn, edges with 5 Ca and 6 Sn, and corners with 4 Ca and 1 Sn. Through its 6 O, Sn1 shares faces with 2 Ca, edges with 4 Ca, and corners with 2 Ca and 6 Sn (Sn–O–Sn 146 to 154°). Through its 6 O, Sn2 shares edges with 8 Ca, and corners with 6 Sn (Sn–O–Sn 146 to 154°).", "The crystal lies 30 meV per atom above another structure of this formula, a measured one (COD 9015404) in space group Pnma. That structure has a formation energy of −2.500 eV per atom and 12.4 Å³ per atom, and is listed with 20 atoms in its primitive cell. On its own mesh of k-points, that structure's gap is 3.2 eV in r²SCAN.", "No moments survive from a start with parallel spins.", "The band gap is indirect, from the zone-boundary point k = (1, 0, 0) to Γ. The least direct gap lies at Γ. Here k is in the reciprocal axes of the conventional cell."]}, "run_times": {"relaxation_and_ground_state": ["The learned potential PET-MAD, first guess at the structure, which DFT may not use (20 atoms): 18 s on 4 vCPUs (Intel Xeon).", "r²SCAN single point, 2 runs (20 atoms): 11 s (24 k-points) and 17 s (32 k-points, spin-polarised) on 4 vCPUs (AMD EPYC).", "r²SCAN single point (20 atoms, 192 k-points): 12 s on 16 vCPUs (AMD EPYC).", "r²SCAN relaxation (20 atoms, 32 k-points, 4 steps): 8 s on 16 vCPUs (AMD EPYC).", "r²SCAN single point with band energies (20 atoms, 32 k-points, bands at 73 k-points): 10 s on 16 vCPUs (AMD EPYC).", "r²SCAN single point with band energies (20 atoms, 32 k-points, bands at 10 k-points): 14 s on 4 vCPUs (AMD EPYC).", "r²SCAN+SOC single point with band energies (20 atoms, 24 k-points, bands at 11 k-points): 15 s on 16 vCPUs (AMD EPYC).", "Together these used 16 vCPU-minutes."]}}